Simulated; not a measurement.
{"formula": "CaH4P2O8", "space_group": "P-1", "property": "infrared spectrum", "method": {"name": "r²SCAN, from the harmonic vibrations at Γ and the Born charges", "program": "dft", "known_error": "In our tests of r²SCAN on 200 measured infrared and Raman lines of 41 crystals, half of the frequencies were within 1.6% and nine in ten within 7%, soft ones worst, but no intensity was compared with a measurement."}, "notes": ["By symmetry, the optical modes are 42Ag, seen in Raman spectra alone; and 45Au, seen in infrared spectra alone.", "Only a few kinds of bond are examined in naming a mode's motion, so it may also stretch others.", "The lines are at their harmonic, transverse frequencies, and a negative one is imaginary. Stability away from Γ wasn't calculated. Intensities are areas, averaged over directions and for a mole of the formula as it's written. A relative one has the largest as 100, and is null where symmetry forbids the line. Only the main shares of the kinetic energy are given.", "The remaining notes are on the crystal's structure and ground state.", "The gap in r²SCAN is typically 20 to 30% too narrow, by our tests."], "caution": "Some of these results are doubtful; see the notes after them.", "structure": {"cell": {"a": 5.551, "b": 7.545, "c": 8.225, "alpha": 110.09, "beta": 109.1, "gamma": 93.41}, "sites": [["Ca", "2i", 0.1872, 0.8133, 0.4177], ["H", "1a", 0, 0, 0], ["H", "1h", 0.5, 0.5, 0.5], ["H", "2i", 0.1434, 0.6242, 0.7705], ["H", "2i", 0.2384, 0.4834, 0.0087], ["H", "2i", 0.4124, 0.1766, 0.0629], ["P", "2i", 0.1725, 0.2345, 0.3116], ["P", "2i", 0.4833, 0.2429, 0.8418], ["O", "2i", 0.0346, 0.4159, 0.3218], ["O", "2i", 0.0416, 0.1023, 0.3725], ["O", "2i", 0.1623, 0.1376, 0.1111], ["O", "2i", 0.2338, 0.3194, 0.8141], ["O", "2i", 0.2784, 0.6032, 0.1227], ["O", "2i", 0.4353, 0.7887, 0.968], ["O", "2i", 0.4561, 0.3286, 0.4423], ["O", "2i", 0.4886, 0.073, 0.6814]], "relaxed_in": "r²SCAN", "starting_structure": "a calculated one from the Materials Project"}, "values": {"infrared_active_lines": 45, "strongest_line_cm-1": null, "as_calculated_for_the_unstable_structure": {"strongest_line_cm-1": null, "its_intensity_km_per_mol": null, "total_intensity_km_per_mol": 21591, "highest_polar_longitudinal_frequency_cm-1": 3506, "lines": [{"frequency_cm-1": -662, "symmetry": "Au", "relative_intensity": 100, "raman_active": false, "kinetic_energy": "H 69%, P 18%"}, {"frequency_cm-1": 97, "symmetry": "Au", "relative_intensity": 0, "raman_active": false, "kinetic_energy": "O 74%, P 17%"}, {"frequency_cm-1": 105, "symmetry": "Ag", "relative_intensity": null, "raman_active": true, "kinetic_energy": "O 58%, P 26%, Ca 15%"}, {"frequency_cm-1": 106, "symmetry": "Au", "relative_intensity": 0, "raman_active": false, "kinetic_energy": "O 76%"}, {"frequency_cm-1": 121, "symmetry": "Au", "relative_intensity": 0, "raman_active": false, "kinetic_energy": "O 64%, P 19%, Ca 16%"}, {"frequency_cm-1": 123, "symmetry": "Ag", "relative_intensity": null, "raman_active": true, "kinetic_energy": "O 67%, P 25%"}, {"frequency_cm-1": 128, "symmetry": "Ag", "relative_intensity": null, "raman_active": true, "kinetic_energy": "O 85%"}, {"frequency_cm-1": 132, "symmetry": "Ag", "relative_intensity": null, "raman_active": true, "kinetic_energy": "O 69%, P 25%"}, {"frequency_cm-1": 133, "symmetry": "Au", "relative_intensity": 0, "raman_active": false, "kinetic_energy": "O 70%, Ca 22%"}, {"frequency_cm-1": 144, "symmetry": "Au", "relative_intensity": 0, "raman_active": false, "kinetic_energy": "O 81%"}, {"frequency_cm-1": 151, "symmetry": "Au", "relative_intensity": 0, "raman_active": false, "kinetic_energy": "O 71%"}, {"frequency_cm-1": 155, "symmetry": "Ag", "relative_intensity": null, "raman_active": true, "kinetic_energy": "O 77%"}, {"frequency_cm-1": 168, "symmetry": "Ag", "relative_intensity": null, "raman_active": true, "kinetic_energy": "Ca 46%, O 45%"}, {"frequency_cm-1": 171, "symmetry": "Au", "relative_intensity": 0, "raman_active": false, "kinetic_energy": "O 75%, P 20%"}, {"frequency_cm-1": 171, "symmetry": "Ag", "relative_intensity": null, "raman_active": true, "kinetic_energy": "O 78%"}, {"frequency_cm-1": 188, "symmetry": "Ag", "relative_intensity": null, "raman_active": true, "kinetic_energy": "Ca 53%, O 41%"}, {"frequency_cm-1": 194, "symmetry": "Ag", "relative_intensity": null, "raman_active": true, "kinetic_energy": "O 69%, Ca 23%"}, {"frequency_cm-1": 195, "symmetry": "Au", "relative_intensity": 0, "raman_active": false, "kinetic_energy": "O 73%"}, {"frequency_cm-1": 208, "symmetry": "Ag", "relative_intensity": null, "raman_active": true, "kinetic_energy": "O 85%"}, {"frequency_cm-1": 211, "symmetry": "Au", "relative_intensity": 0, "raman_active": false, "kinetic_energy": "O 68%, Ca 20%"}, {"frequency_cm-1": 222, "symmetry": "Ag", "relative_intensity": null, "raman_active": true, "kinetic_energy": "O 56%, Ca 24%, P 17%"}, {"frequency_cm-1": 230, "symmetry": "Au", "relative_intensity": 4, "raman_active": false, "kinetic_energy": "Ca 67%, O 28%"}, {"frequency_cm-1": 233, "symmetry": "Ag", "relative_intensity": null, "raman_active": true, "kinetic_energy": "O 62%, Ca 26%"}, {"frequency_cm-1": 243, "symmetry": "Au", "relative_intensity": 5, "raman_active": false, "kinetic_energy": "O 51%, Ca 41%"}, {"frequency_cm-1": 252, "symmetry": "Ag", "relative_intensity": null, "raman_active": true, "kinetic_energy": "Ca 71%, O 24%"}, {"frequency_cm-1": 259, "symmetry": "Ag", "relative_intensity": null, "raman_active": true, "kinetic_energy": "O 86%"}, {"frequency_cm-1": 281, "symmetry": "Au", "relative_intensity": 0, "raman_active": false, "kinetic_energy": "O 74%, Ca 19%"}, {"frequency_cm-1": 345, "symmetry": "Ag", "relative_intensity": null, "raman_active": true, "kinetic_energy": "O 90%"}, {"frequency_cm-1": 353, "symmetry": "Au", "relative_intensity": 0, "raman_active": false, "kinetic_energy": "O 95%"}, {"frequency_cm-1": 362, "symmetry": "Au", "relative_intensity": 0, "raman_active": false, "kinetic_energy": "O 94%"}, {"frequency_cm-1": 368, "symmetry": "Ag", "relative_intensity": null, "raman_active": true, "kinetic_energy": "O 93%"}, {"frequency_cm-1": 402, "symmetry": "Au", "relative_intensity": 0, "raman_active": false, "kinetic_energy": "O 86%"}, {"frequency_cm-1": 411, "symmetry": "Ag", "relative_intensity": null, "raman_active": true, "kinetic_energy": "O 81%"}, {"frequency_cm-1": 422, "symmetry": "Au", "relative_intensity": 0, "raman_active": false, "kinetic_energy": "O 87%"}, {"frequency_cm-1": 436, "symmetry": "Ag", "relative_intensity": null, "raman_active": true, "kinetic_energy": "O 78%, P 15%"}, {"frequency_cm-1": 464, "symmetry": "Au", "relative_intensity": 4, "raman_active": false, "kinetic_energy": "O 62%, P 25%"}, {"frequency_cm-1": 473, "symmetry": "Ag", "relative_intensity": null, "raman_active": true, "kinetic_energy": "O 82%"}, {"frequency_cm-1": 496, "symmetry": "Au", "relative_intensity": 3, "raman_active": false, "kinetic_energy": "O 76%, P 22%"}, {"frequency_cm-1": 501, "symmetry": "Ag", "relative_intensity": null, "raman_active": true, "kinetic_energy": "O 70%, P 26%"}, {"frequency_cm-1": 521, "symmetry": "Au", "relative_intensity": 0, "raman_active": false, "kinetic_energy": "O 78%, P 19%"}, {"frequency_cm-1": 528, "symmetry": "Ag", "relative_intensity": null, "raman_active": true, "kinetic_energy": "O 67%, P 25%"}, {"frequency_cm-1": 530, "symmetry": "Au", "relative_intensity": 2, "raman_active": false, "kinetic_energy": "O 75%, P 21%"}, {"frequency_cm-1": 532, "symmetry": "Ag", "relative_intensity": null, "raman_active": true, "kinetic_energy": "O 74%, P 23%"}, {"frequency_cm-1": 537, "symmetry": "Ag", "relative_intensity": null, "raman_active": true, "kinetic_energy": "O 74%, P 16%"}, {"frequency_cm-1": 555, "symmetry": "Au", "relative_intensity": 0, "raman_active": false, "kinetic_energy": "O 73%, P 20%"}, {"frequency_cm-1": 562, "symmetry": "Au", "relative_intensity": 4, "raman_active": false, "kinetic_energy": "O 75%"}, {"frequency_cm-1": 655, "symmetry": "Ag", "relative_intensity": null, "raman_active": true, "kinetic_energy": "O 54%, H 38%"}, {"frequency_cm-1": 662, "symmetry": "Au", "relative_intensity": 3, "raman_active": false, "kinetic_energy": "H 86%"}, {"frequency_cm-1": 676, "symmetry": "Ag", "relative_intensity": null, "raman_active": true, "kinetic_energy": "O 52%, H 41%"}, {"frequency_cm-1": 695, "symmetry": "Ag", "relative_intensity": null, "raman_active": true, "kinetic_energy": "O 84%"}, {"frequency_cm-1": 745, "symmetry": "Au", "relative_intensity": 0, "raman_active": false, "kinetic_energy": "O 56%, H 36%"}, {"frequency_cm-1": 820, "symmetry": "Au", "relative_intensity": 6, "raman_active": false, "kinetic_energy": "H 72%, O 22%"}, {"frequency_cm-1": 834, "symmetry": "Ag", "relative_intensity": null, "raman_active": true, "kinetic_energy": "H 88%"}, {"frequency_cm-1": 876, "symmetry": "Ag", "relative_intensity": null, "raman_active": true, "kinetic_energy": "O 72%, P 23%"}, {"frequency_cm-1": 879, "symmetry": "Au", "relative_intensity": 2, "raman_active": false, "kinetic_energy": "O 84%"}, {"frequency_cm-1": 887, "symmetry": "Au", "relative_intensity": 0, "raman_active": false, "kinetic_energy": "H 72%, O 21%"}, {"frequency_cm-1": 896, "symmetry": "Ag", "relative_intensity": null, "raman_active": true, "kinetic_energy": "O 80%"}, {"frequency_cm-1": 928, "symmetry": "Au", "relative_intensity": 0, "raman_active": false, "kinetic_energy": "O 78%, P 18%"}, {"frequency_cm-1": 938, "symmetry": "Ag", "relative_intensity": null, "raman_active": true, "kinetic_energy": "H 71%, O 18%"}, {"frequency_cm-1": 955, "symmetry": "Ag", "relative_intensity": null, "raman_active": true, "kinetic_energy": "O 44%, P 30%, H 26%"}, {"frequency_cm-1": 958, "symmetry": "Au", "relative_intensity": 7, "raman_active": false, "kinetic_energy": "O 52%, H 24%, P 24%"}, {"frequency_cm-1": 1025, "symmetry": "Ag", "relative_intensity": null, "raman_active": true, "kinetic_energy": "O 82%, P 16%"}, {"frequency_cm-1": 1030, "symmetry": "Au", "relative_intensity": 11, "raman_active": false, "kinetic_energy": "O 50%, P 33%, H 17%"}, {"frequency_cm-1": 1056, "symmetry": "Ag", "relative_intensity": null, "raman_active": true, "kinetic_energy": "O 62%, P 27%"}, {"frequency_cm-1": 1074, "symmetry": "Au", "relative_intensity": 7, "raman_active": false, "kinetic_energy": "O 52%, H 25%, P 23%"}, {"frequency_cm-1": 1083, "symmetry": "Au", "relative_intensity": 3, "raman_active": false, "kinetic_energy": "H 75%, O 18%"}, {"frequency_cm-1": 1090, "symmetry": "Ag", "relative_intensity": null, "raman_active": true, "kinetic_energy": "O 51%, H 29%, P 20%"}, {"frequency_cm-1": 1096, "symmetry": "Au", "relative_intensity": 6, "raman_active": false, "kinetic_energy": "H 80%, O 17%"}, {"frequency_cm-1": 1123, "symmetry": "Au", "relative_intensity": 3, "raman_active": false, "kinetic_energy": "H 83%"}, {"frequency_cm-1": 1153, "symmetry": "Ag", "relative_intensity": null, "raman_active": true, "kinetic_energy": "O 56%, P 36%"}, {"frequency_cm-1": 1167, "symmetry": "Au", "relative_intensity": 15, "raman_active": false, "kinetic_energy": "O 49%, P 41%"}, {"frequency_cm-1": 1181, "symmetry": "Ag", "relative_intensity": null, "raman_active": true, "kinetic_energy": "H 39%, O 36%, P 26%"}, {"frequency_cm-1": 1190, "symmetry": "Ag", "relative_intensity": null, "raman_active": true, "kinetic_energy": "O 48%, P 32%, H 20%"}, {"frequency_cm-1": 1197, "symmetry": "Au", "relative_intensity": 2, "raman_active": false, "kinetic_energy": "H 79%"}, {"frequency_cm-1": 1226, "symmetry": "Au", "relative_intensity": 4, "raman_active": false, "kinetic_energy": "H 50%, P 27%, O 23%"}, {"frequency_cm-1": 1267, "symmetry": "Ag", "relative_intensity": null, "raman_active": true, "kinetic_energy": "H 86%"}, {"frequency_cm-1": 1271, "symmetry": "Au", "relative_intensity": 1, "raman_active": false, "kinetic_energy": "H 74%"}, {"frequency_cm-1": 1290, "symmetry": "Ag", "relative_intensity": null, "raman_active": true, "kinetic_energy": "H 74%"}, {"frequency_cm-1": 1339, "symmetry": "Au", "relative_intensity": 6, "raman_active": false, "kinetic_energy": "H 66%, O 17%, P 17%"}, {"frequency_cm-1": 1464, "symmetry": "Au", "relative_intensity": 1, "raman_active": false, "kinetic_energy": "H 94%"}, {"frequency_cm-1": 1521, "symmetry": "Au", "relative_intensity": 0, "raman_active": false, "kinetic_energy": "H 96%"}, {"frequency_cm-1": 2961, "symmetry": "Au", "relative_intensity": 34, "raman_active": false, "kinetic_energy": "H 93%", "motion": "stretches O–H"}, {"frequency_cm-1": 2966, "symmetry": "Ag", "relative_intensity": null, "raman_active": true, "kinetic_energy": "H 93%", "motion": "stretches O–H"}, {"frequency_cm-1": 2995, "symmetry": "Ag", "relative_intensity": null, "raman_active": true, "kinetic_energy": "H 93%", "motion": "stretches O–H"}, {"frequency_cm-1": 3069, "symmetry": "Au", "relative_intensity": 37, "raman_active": false, "kinetic_energy": "H 94%", "motion": "stretches O–H"}, {"frequency_cm-1": 3482, "symmetry": "Au", "relative_intensity": 15, "raman_active": false, "kinetic_energy": "H 94%", "motion": "stretches O–H"}, {"frequency_cm-1": 3488, "symmetry": "Ag", "relative_intensity": null, "raman_active": true, "kinetic_energy": "H 94%", "motion": "stretches O–H"}]}}, "ground_state": {"method": "r²SCAN", "program": "dft", "energy_above_hull_meV_per_atom": 0, "magnetic_order": "none"}, "notes_on_the_results": {"notes": ["The mode at 662i cm⁻¹ would give the strongest line if its frequency were real. No line or strength counts as a value, since the structure is unstable.", "The Born charges, as means over directions and each element's atoms, are 2.52 for Ca, 0.82 for H, 3.36 for P and −1.57 for O. A line's dipole needn't follow from the mean Born charges, since their principal values run from 0.24 to 2.79 for H and from −2.76 to −0.79 for O.", "An imaginary frequency means that in r²SCAN the crystal would distort along that vibration. Moving the atoms along the vibration at 662i cm⁻¹ would lower the space group to P1.", "A proton lies in a short hydrogen bond, which harmonic vibrations describe poorly.", "The remaining notes are on the crystal's structure and ground state.", "Learned potentials relaxed some other structures of this formula and put them higher, and DFT didn't calculate them, so one may still be lower."]}, "run_times": {"this_property": ["r²SCAN DFPT Γ-point phonons, permittivity and Born charges with their ground state (30 atoms, 36 k-points, further k-points of its own for the field's response): 58 s on 16 vCPUs (AMD EPYC)."]}}